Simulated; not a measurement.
{"conductor": "Al3Lu (L12)", "grain_boundary": "asymmetric 43.2° boundary (5 -8 4)/(-10 -2 1) (Σ35)", "series": ["Asymmetric high-angle grain boundaries in Al3Lu (L12)", "The asymmetric 43.2° boundary (5 -8 4)/(-10 -2 1) (Σ35) in cubic conductors"], "method_of_the_energies": "Plane-wave PAW DFT in our DFT code, at 0 K, without vibrations or spin–orbit coupling. The periodic cell has 312 atoms, and two boundaries about 16 Å apart, which an inversion makes alike. r²SCAN relaxed its atoms (to 0.015 eV/Å, on a coarser mesh, and without the program's test for saddles) and its third vector. The energies are single points on a mesh of 12 k-points in the whole zone, in a single layer along the normal, with a Gaussian smearing of 0.15 eV extrapolated to none, and with the search for lower electronic states on. Those in PBEsol and RPBE are on r²SCAN's structures, scaled evenly to each method's own bulk volume. The plane waves fade out smoothly around 450 eV in r²SCAN, 450 eV in PBEsol and 450 eV in RPBE. The boundary's energy is the excess over the perfect crystal, on the same k-points in the plane, so that much of their error cancels.", "method_of_the_resistance": "Landauer transmission at zero bias between two semi-infinite perfect crystals, from plane-wave PAW DFT in our DFT code, in r²SCAN, PBEsol and LAK (the meta-GGA of Lebeda, Aschebrock and Kümmel), all on one structure. The junction's potential comes from a slab of 454 atoms, with about 15 Å or more of each crystal, k-points that span 38 Å or more, a Gaussian smearing of 0.1 eV and no search for lower electronic states. Each crystal's potential comes from a bulk run of its own. The plane waves fade out smoothly around 300 eV in r²SCAN, 300 eV in PBEsol and 570 eV in LAK. The conductance per area, G, is averaged over the electrons' energies at 300 K, with the atoms at rest, and is summed over 32 inequivalent k-points in r²SCAN, on a fixed mesh of 10×6. With G₁ and G₂ the perfect crystals' ballistic conductances, the specific resistance is 1/G − (1/G₁ + 1/G₂)/2, a formula that takes the arriving electrons' directions to be randomised. 1 fΩ m² is 10⁻¹⁵ Ω m². The junction is one boundary of the periodic cell, cut midway to the next on each side, and not relaxed again. The program's second, refined self-consistent run was left out.", "structure_found_by": "Learned potentials only proposed the structures. 4 independent searches, and one more from their best, made 16,556 trials on the learned NEP89 and PET-MAD-XS, many with annealing, that varied the grains' slide and the boundary's number of atoms, and exchanged unlike atoms, at the crystal's own composition. The learned PET-MAD ranked the best, and another learned potential annealed the lowest again. r²SCAN relaxed 20 candidates, and this is the lowest that ended soundly, as the relaxation's mesh ranked them. No larger repeat was tried, and the search kept the boundary to a layer about 10 Å thick.", "tests": "These tests began from our usual meshes, which have a single layer of k-points along the normal. We tested one randomly drawn high-angle boundary in each of nine conductors, in r²SCAN. Grains about 1.7 times as thick changed the energy by at most 3%. Outside MoSi2, they changed the resistance by 4% in Cu and by under 2% in the rest. In six, 18 Å of each crystal in place of 11, and a finer sum over k-points, each changed the resistance by under 1%. MoSi2's changed by 7% with a longer slab and by 2% with a finer sum. Searches twice as long, from other seeds, changed the energy by at most 1.9% for eight boundaries in elemental metals and eight in compounds, but two of their resistances by 5 and 9%. For one boundary each in CoAl, RhAl, IrAl, NiSi and NiSi2, 22 Å of each crystal in place of 15 changed the resistance by at most 0.4%, though a crystal's potential had strayed by up to 0.5 eV. On 15 ordered grain boundaries in 11 conductors, 25 Å of each crystal in the slab changed the resistance by at most 0.5%. As a second code, SIESTA with TBtrans repeated 21 of our smaller general boundaries and faults in PBEsol, on the same structures and by the same formula. Of those, 9 had guests, and all were drawn at random. Our DFT code's whole resistance differed from SIESTA's by a median 0.9%, and by at most 19%.", "lab_check": "We found no usable measurement of the resistance of a boundary or fault in such a compound. On elemental metals' clean boundaries this method missed its lab check, as in earlier studies, since real polycrystals resisted up to several times as much. These energies haven't been compared with measurements.", "geometry": {"chosen": "At random, from the boundaries with unlike planes on the two sides that fit a small periodic cell, are turned by over 15° and lie over 10° from a symmetric one, leaving out those near Σ3 to Σ11. It stands for a general boundary, but isn't a draw from a real film's.", "lower grain": {"plane": "(5 -8 4)", "along_x": "[0 -1 -2]"}, "upper grain": {"plane": "(-10 -2 1)", "along_x": "[0 -1 -2]"}, "disorientation_deg": 43.2, "that_smallest_equivalent_rotation's_axis_from_the_boundary's_normal_deg": 38, "sigma": 35, "largest_strain_of_either_grain_in_the_plane_percent": 0.0, "r²SCAN_lattice_constants_A": [4.16, 4.16, 4.16]}, "energy_J_m2": {"r²SCAN": 1.02, "PBEsol": 1.03, "RPBE": 0.79}, "resistance": {"r²SCAN": {"specific_resistance_fOhm_m2": 1.87, "conductance_per_fOhm_m2": 0.2756, "perfect_crystal's_ballistic_conductance_per_fOhm_m2": {"lower grain": 0.557, "upper grain": 0.579}, "percent_of_channels_reflected": {"lower grain": 50.5, "upper grain": 52.4}, "percent_that_must_reflect_for_want_of_a_channel_at_the_same_wavevector_of_this_cell": {"lower grain": 3.0, "upper grain": 7.0}, "change_in_the_resistance_on_every_other_k_point_percent": 0.1}, "PBEsol": {"specific_resistance_fOhm_m2": 1.82, "conductance_per_fOhm_m2": 0.2871, "perfect_crystal's_ballistic_conductance_per_fOhm_m2": {"lower grain": 0.593, "upper grain": 0.612}, "percent_of_channels_reflected": {"lower grain": 51.5, "upper grain": 53.1}, "percent_that_must_reflect_for_want_of_a_channel_at_the_same_wavevector_of_this_cell": {"lower grain": 4.0, "upper grain": 7.0}, "change_in_the_resistance_on_every_other_k_point_percent": 0.5}, "LAK": {"specific_resistance_fOhm_m2": 1.88, "conductance_per_fOhm_m2": 0.2739, "perfect_crystal's_ballistic_conductance_per_fOhm_m2": {"lower grain": 0.555, "upper grain": 0.576}, "percent_of_channels_reflected": {"lower grain": 50.7, "upper grain": 52.5}, "percent_that_must_reflect_for_want_of_a_channel_at_the_same_wavevector_of_this_cell": {"lower grain": 4.0, "upper grain": 7.0}, "change_in_the_resistance_on_every_other_k_point_percent": 0.4}}, "its_range_across_methods_as_percent_of_their_mean": 3.3, "resistivity_that_one_such_boundary_across_a_line_every_10_nm_would_add_uOhm_cm": {"r²SCAN": 18.7, "PBEsol": 18.2, "LAK": 18.8}, "resistance_over_that_of_a_wall_that_scatters_every_electron_at_random": {"r²SCAN": 1.1, "PBEsol": 1.1, "LAK": 1.1}, "copper_by_the_same_methods": {"of": "the same boundary", "specific_resistance_fOhm_m2": {"r²SCAN": 0.178, "PBEsol": 0.177, "LAK": 0.183}, "this_one's_over_that": {"r²SCAN": 11, "PBEsol": 10, "LAK": 10}}, "another_form_of_this_boundary": {"about": "In r²SCAN, the highest form on which one of the searches ended, as the relaxation's mesh ranked them.", "energy_J_m2": 1.04, "specific_resistance_fOhm_m2": 2.08}, "the_boundary": {"about": "In r²SCAN, against the perfect crystal with as many atoms. An atom is disturbed if its dozen or so nearest neighbours lie, as a root mean square, over 0.29 Å from their places on either side, where one of the wrong element counts as missing.", "repeat's_area_A2": 177.3, "excess_volume_A3_per_A2": 0.47, "disturbed_atoms_per_nm2": 32.7, "thickness_of_their_layer_A": 7.4, "change_in_pairs_within_3.55_A_per_nm2": {"Al–Al": -12.4, "Al–Lu": -6.8, "Lu–Lu": 1.1}, "shortest_distances_A": {"Al–Al": {"here": 2.46, "in_the_bulk": 2.94}, "Al–Lu": {"here": 2.79, "in_the_bulk": 2.94}, "Lu–Lu": {"here": 3.25, "in_the_bulk": 4.16}}, "roomiest_hole's_distance_to_its_atoms_A": {"here": 2.5, "in_the_bulk": 2.08}}, "structure": {"repeat_in_the_plane_A": [[9.3019, 0.0, 0.0], [0.0, 19.0631, 0.0]], "lower_crystal": {"fills_the_heights_below_A": -0.102, "vectors_A": [[-9.3019, 0.0, 0.0], [0.0, -19.0631, 0.0], [3.7208, 4.5388, 0.406]], "atoms_A": [["Lu", 2.791, -0.454, 0.812], ["Al", 0.0, 0.0, 0.0], ["Al", 1.86, 2.269, 0.203], ["Al", 0.93, 0.908, 2.639]]}, "atoms_between_A": [["Al", 0.0, 0.0, 0.0], ["Lu", 4.651, 9.532, 0.0], ["Al", 6.523, 11.788, 0.21], ["Al", 1.844, 2.271, 0.21], ["Al", 3.709, 4.55, 0.399], ["Lu", 8.383, 14.063, 0.409], ["Al", 0.934, 16.329, 0.602], ["Al", 5.575, 6.818, 0.613], ["Lu", 2.786, 18.606, 0.793], ["Al", 7.439, 9.087, 0.833], ["Al", 4.642, 1.83, 0.987], ["Al", 0.0, 11.344, 1.01], ["Lu", 6.501, 4.098, 1.213], ["Al", 1.867, 13.626, 1.232], ["Al", 8.367, 6.358, 1.431], ["Al", 3.738, 15.881, 1.441], ["Al", 5.593, 18.14, 1.631], ["Lu", 0.927, 8.639, 1.648], ["Al", 2.793, 10.882, 1.837], ["Al", 7.465, 1.379, 1.846], ["Lu", 4.655, 13.14, 2.019], ["Al", -0.007, 3.632, 2.052], ["Al", 1.858, 5.9, 2.207], ["Al", 6.53, 15.447, 2.213], ["Lu", 8.411, 17.715, 2.445], ["Al", 3.714, 8.188, 2.446], ["Al", 5.571, 10.433, 2.697], ["Al", 0.954, 0.898, 2.719], ["Lu", 2.793, 3.175, 2.843], ["Al", 7.437, 12.663, 2.867], ["Al", 0.042, 14.988, 3.058], ["Al", 4.63, 5.448, 3.081], ["Al", 1.893, 17.178, 3.227], ["Lu", 6.487, 7.704, 3.28], ["Al", 3.782, 0.454, 3.351], ["Al", 8.336, 10.014, 3.5], ["Al", 5.573, 2.753, 3.635], ["Lu", 0.911, 12.255, 3.654], ["Al", 7.411, 4.995, 3.862], ["Al", 2.812, 14.482, 3.894], ["Al", 9.28, 7.262, 4.057], ["Lu", 4.704, 16.777, 4.155], ["Al", 6.536, 0.018, 4.216], ["Al", 1.832, 9.565, 4.358], ["Al", 3.679, 11.75, 4.451], ["Al", 5.647, 14.063, 4.541], ["Lu", 8.307, 2.305, 4.556], ["Al", 0.907, 4.549, 4.624], ["Al", 7.546, 16.359, 4.81], ["Lu", 2.736, 6.826, 4.817], ["Al", 4.608, 9.059, 5.135], ["Al", 9.257, 18.649, 5.317], ["Al", 1.833, 1.818, 5.376], ["Al", 8.355, 13.631, 5.437], ["Lu", 6.387, 11.404, 5.51], ["Al", 2.731, 18.289, 5.539], ["Al", 3.635, 4.098, 5.584], ["Lu", 1.033, 15.918, 5.814], ["Al", 7.473, 8.651, 5.818], ["Al", 5.447, 6.366, 5.892], ["Lu", 4.651, 1.367, 5.942], ["Al", 9.28, 10.844, 6.254], ["Al", 1.589, 13.078, 6.372], ["Lu", 8.309, 5.893, 6.464], ["Al", 6.259, 3.73, 6.467], ["Al", 5.989, 17.94, 6.673], ["Al", 4.118, 13.474, 6.739], ["Al", 1.04, 8.193, 6.793], ["Lu", 6.457, 15.053, 7.044], ["Al", 0.229, 3.231, 7.045], ["Lu", 2.97, 10.57, 7.093], ["Al", 1.874, 5.438, 7.222], ["Al", 3.757, 16.508, 7.33], ["Al", 3.607, 7.674, 7.587], ["Al", 8.33, 17.345, 7.801], ["Al", 5.785, 9.401, 7.822], ["Lu", 1.624, 18.875, 8.03], ["Al", 7.721, 12.392, 8.041], ["Al", 9.08, 14.576, 8.1], ["Lu", 7.348, 1.318, 8.255], ["Al", 8.209, 8.238, 8.293], ["Al", 4.545, 0.229, 8.551], ["Al", 5.299, 11.945, 8.628], ["Lu", 3.566, 3.118, 8.668], ["Al", 0.814, 11.724, 8.816], ["Al", 2.176, 14.108, 8.831], ["Al", 6.45, 3.999, 9.248], ["Al", 0.77, 2.207, 9.304], ["Al", 4.69, 14.64, 9.326], ["Lu", 9.244, 5.035, 9.46], ["Lu", 5.678, 6.837, 9.567], ["Al", 2.805, 5.899, 9.685], ["Al", 0.854, 16.428, 9.712], ["Al", 7.285, 15.553, 9.728], ["Lu", 1.607, 8.709, 9.949], ["Al", 3.625, 17.236, 9.979], ["Al", 6.363, 18.13, 10.174], ["Al", 4.487, 9.543, 10.271], ["Al", 9.066, 18.978, 10.347], ["Lu", 7.394, 10.376, 10.418], ["Al", 2.743, 0.883, 10.604], ["Al", 8.285, 7.527, 10.647], ["Al", 5.486, 1.785, 10.735], ["Lu", 3.445, 12.259, 10.859], ["Al", 8.157, 2.696, 11.041], ["Al", 6.341, 13.125, 11.115], ["Al", 1.849, 3.673, 11.241], ["Lu", 9.248, 13.992, 11.255], ["Al", 0.775, 11.195, 11.295], ["Al", 4.575, 4.517, 11.296], ["Al", 2.697, 15.014, 11.573], ["Al", 7.262, 5.304, 11.639], ["Al", 0.996, 6.327, 11.844], ["Lu", 5.462, 15.884, 11.892], ["Al", 3.649, 7.29, 11.913], ["Al", 8.267, 16.75, 12.041], ["Al", 6.289, 8.215, 12.222], ["Lu", 1.729, 17.704, 12.226], ["Al", 4.553, 18.601, 12.439], ["Al", 9.211, 9.061, 12.539], ["Al", 2.731, 9.906, 12.575], ["Lu", 7.335, 0.424, 12.676], ["Al", 5.439, 10.884, 12.718], ["Al", 0.826, 1.36, 12.815], ["Al", 8.139, 11.807, 13.013], ["Lu", 3.633, 2.255, 13.055], ["Al", 1.772, 12.764, 13.25], ["Al", 6.41, 3.144, 13.274], ["Al", 4.533, 13.568, 13.383], ["Lu", 9.215, 4.075, 13.468], ["Al", 7.349, 14.493, 13.619], ["Al", 2.713, 4.967, 13.687], ["Al", 0.809, 15.408, 13.82], ["Lu", 5.468, 5.882, 13.853], ["Al", 8.26, 6.794, 14.057], ["Al", 3.586, 16.327, 14.06], ["Lu", 1.78, 7.681, 14.284], ["Al", 6.408, 17.238, 14.289], ["Al", 4.537, 8.604, 14.466], ["Al", 9.199, 18.147, 14.483], ["Lu", 7.294, 9.523, 14.68], ["Al", 2.686, -0.011, 14.683], ["Al", 0.814, 10.427, 14.849], ["Al", 5.472, 0.873, 14.89], ["Lu", 3.609, 11.328, 15.044], ["Al", 8.284, 1.797, 15.096], ["Al", 6.377, 12.239, 15.275], ["Al", 1.757, 2.692, 15.297], ["Lu", 9.176, 13.137, 15.464], ["Al", 4.554, 3.613, 15.492], ["Al", 2.669, 14.055, 15.68], ["Al", 7.351, 4.525, 15.696], ["Lu", 5.462, 14.953, 15.864], ["Al", 0.828, 5.419, 15.906], ["Al", 8.263, 15.865, 16.074], ["Al", 3.626, 6.331, 16.1], ["Al", 6.403, 7.243, 16.299], ["Lu", 1.752, 16.775, 16.299]], "upper_crystal": {"fills_the_heights_above_A": 16.4, "vectors_A": [[-9.3019, 0.0, 0.0], [0.0, -19.0631, 0.0], [-3.7208, 1.8155, 0.406]], "atoms_A": [["Lu", 7.333, 8.605, 18.734], ["Al", 4.542, 7.697, 18.531], ["Al", 6.403, 7.243, 16.299], ["Al", 5.473, 9.966, 16.907]]}}, "notes_on_the_results": {"doubts": ["In r²SCAN another form, within 0.02 J/m² of this one, resists 11% more."]}, "run_times": ["r²SCAN relaxation of the bulk, in our DFT code (4 atoms): 10 s on one H100.", "search for the boundary's low forms, on the learned potentials NEP89, PET-MAD-XS and PET-MAD, 5 runs: 7,256 to 7,331 s each on 32 vCPUs (AMD EPYC, Intel Xeon).", "anneals by molecular dynamics, and relaxations with a learned potential, and not DFT, 3 runs (300 to 320 atoms): 598 to 833 s each on one shared H100.", "r²SCAN relaxation of a form of the boundary, in our DFT code, 20 runs (300 to 324 atoms): 15 to 29 s each on one H100.", "r²SCAN single points of the grains' perfect crystals, in our DFT code, 2 runs (4 atoms): 7 to 15 s each on one H100.", "r²SCAN single point of the bicrystal, in our DFT code, 2 runs (312 to 320 atoms): 43 to 48 s each on one H100.", "PBEsol relaxation of the bulk, in our DFT code (4 atoms): 11 s on 16 vCPUs (Intel Xeon).", "PBEsol single point of the bicrystal, in our DFT code (312 atoms): 30 s on one H100.", "PBEsol single points of the grains' perfect crystals, in our DFT code (4 atoms): 12 s on one H100.", "RPBE relaxation of the bulk, in our DFT code (4 atoms): 8 s on 16 vCPUs (AMD EPYC).", "RPBE single point of the bicrystal, in our DFT code (312 atoms): 29 s on one H100.", "RPBE single points of the grains' perfect crystals, in our DFT code (4 atoms): 15 s on one H100.", "r²SCAN transmission in our DFT code, 2 runs (454 to 458 atoms): 205 to 207 s each on one H100.", "PBEsol transmission in our DFT code (454 atoms): 200 s on one H100.", "LAK transmission in our DFT code (454 atoms): 964 s on one H100."]}